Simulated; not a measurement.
{"material": "amorphous Al₆₇Ge₃₃ oxide", "family": "silicate glasses and oxynitrides", "design": {"base": "Al", "second": "Ge", "second_percent": 33, "third": null, "third_percent": 0, "fourth": null, "fourth_percent": 0, "nitrogen": 0}, "nominal_atomic_percent": {"Al": 25.14, "Ge": 12.38, "O": 62.48}, "method": "One cell of this glass, which learned potentials quenched from the melt and DFT then relaxed. One cell's values scatter about the glass's. Springs kept the hot anions from pairing. So fast a quench leaves more disorder than a real glass has, and the composition may really crystallise or unmix. VASP then calculated the cells in r²SCAN+rVV10 at one k-point, without spin. A cell counts as relaxed if no force is over 0.15 eV/Å. A learned potential proposes how the ions follow a strain or a field, and directions in which it slides are pinned. That can leave one cell's modulus a fifth too high. The moduli are Voigt's averages, an upper bound. Neighbours are counted within 1.32 times the cation's usual distance to its three nearest anions, and their means are over the cations. The mean bond length averages each kind of bond's median. The formation energy is from the elements' crystals and molecules, whose runs had their own cutoff and k-meshes, with no correction. The electrons' responses are plain r²SCAN's. The spectrum is of independent electrons on a finer mesh, with the empty bands raised by HSE06's shift. Tauc's line is fitted where α is 30,000 to 200,000 per cm, and no gap is given where it ends well below the cells' lowest transitions. The index is at 633 nm, from ε∞ in a finite field, with that spectrum's dispersion.", "check_against_measurements": {"summary": "Against measurements on dense films and bulk glasses of oxides and oxynitrides, this method's mean error, and its root-mean-square error in a change, were: density 1% low and 5% (45 cases); Young's modulus 18% low and 21% (29 cases); index 1% high and 3% (34 cases); dielectric constant κ 3% low and 37% (76 cases); Tauc gap 13% low and 23% (31 cases, and 1 with no value). Over amorphous materials of all sorts, they were 1% high and 2% for 50 bond lengths, and 1% high and 13% for 53 coordination numbers. No formation energy or thermal conductivity was compared.", "properties": {"density": {"bar": "met", "least_change_taken_as_resolved": "12%"}, "Young's modulus": {"bar": "missed, with an error in a change of 21% (23% among films), against a bar of 11% and 64% for predicting no change", "least_change_taken_as_resolved": "26%"}, "refractive index": {"bar": "missed, with an error in a change of 4.1% among films, against a bar of 3.5% and 19% for predicting no change", "least_change_taken_as_resolved": "7%"}, "dielectric constant κ": {"bar": "missed, with an error in a change of 37% (45% among films), against a bar of 15% and 90% for predicting no change", "least_change_taken_as_resolved": "45%"}, "Tauc gap": {"bar": "missed, with an error in a change of 23%, against a bar of 9% and 39% for predicting no change", "least_change_taken_as_resolved": "26%"}, "mean bond length": {"bar": "missed, with an error in a change of 2.7% among films, against a bar of 2% and 22% for predicting no change", "least_change_taken_as_resolved": "4%"}, "mean coordination number": {"bar": "missed, with an error in a change of 13% (15% among films), against a bar of 10% and 69% for predicting no change", "least_change_taken_as_resolved": "17%"}}}, "atoms_in_the_cell": {"Al": 26, "Ge": 13, "O": 65}, "density_g_per_cm3": 3.788, "youngs_modulus_gpa": 125.23, "mean_coordination": 4.692, "mean_bond_length_angstrom": 1.811, "formation_energy_ev_per_atom": -2.635, "static_dielectric_constant": 9.515, "refractive_index": 1.73, "tauc_gap_ev": 4.882, "bulk_modulus_gpa": 112.737, "shear_modulus_gpa": 47.621, "electronic_dielectric_constant": 2.939, "hse06_gap_between_levels_at_gamma_ev": 4.696, "failures": [], "structure_from_the_learned_potential": {"cubic_cell_side_angstrom": 10.572, "positions_angstrom": {"Al": [[4.735, 7.626, 3.845], [10.557, 4.054, 5.638], [9.139, 10.133, 0.99], [0.781, 2.064, 4.007], [6.475, 5.306, 9.958], [1.184, 1.085, 7.116], [2.146, 7.853, 4.715], [3.935, 2.275, 3.009], [10.213, 6.765, 4.013], [10.22, 5.403, 9.047], [5.966, 5.88, 2.239], [3.717, 4.49, 1.478], [8.246, 2.785, 10.464], [2.117, 0.775, 1.347], [8.62, 0.692, 4.243], [8.637, 5.608, 1.319], [7.066, 10.41, 6.646], [3.96, 9.51, 9.604], [7.746, 4.445, 7.298], [0.718, 6.136, 1.206], [6.428, 8.04, 0.28], [1.928, 4.736, 3.378], [4.69, 8.539, 6.544], [3.416, 8.029, 1.425], [0.527, 9.902, 4.962], [4.685, 2.137, 10.313]], "Ge": [[0.64, 2.656, 9.845], [7.1, 3.272, 3.745], [4.162, 1.651, 6.411], [3.685, 10.256, 3.993], [8.934, 1.894, 7.575], [6.919, 0.485, 9.916], [4.414, 4.258, 7.912], [0.345, 8.485, 7.699], [0.893, 9.065, 0.189], [7.445, 8.884, 3.479], [7.592, 5.884, 4.78], [1.949, 6.104, 7.298], [7.688, 7.348, 7.775]], "O": [[4.677, 8.239, 0.152], [1.968, 4.951, 1.526], [0.291, 8.351, 4.331], [3.547, 4.07, 3.279], [3.887, 8.891, 8.01], [4.251, 6.576, 2.282], [9.442, 5.555, 5.089], [1.538, 7.69, 6.512], [7.788, 4.482, 0.205], [3.803, 7.337, 5.411], [7.483, 4.81, 2.803], [0.35, 10.081, 6.701], [8.479, 2.273, 3.567], [9.951, 3.048, 0.371], [0.485, 10.475, 1.272], [8.559, 0.993, 0.116], [3.968, 3.252, 9.207], [3.975, 2.733, 1.214], [8.338, 7.442, 4.036], [3.215, 8.558, 3.151], [9.751, 8.629, 0.28], [1.93, 1.879, 2.745], [10.376, 0.585, 4.058], [8.481, 1.012, 6.134], [1.712, 7.562, 0.9], [3.712, 1.41, 4.701], [4.935, 9.405, 4.93], [1.38, 4.862, 6.301], [9.229, 3.499, 6.659], [8.072, 2.992, 8.636], [0.741, 6.701, 8.499], [2.722, 9.732, 0.404], [10.544, 1.584, 8.377], [0.823, 2.198, 5.794], [3.542, 5.794, 7.944], [2.265, 9.809, 4.975], [1.955, 1.703, 10.392], [7.163, 6.201, 6.509], [9.983, 5.849, 0.103], [5.714, 2.45, 3.269], [1.12, 9.321, 9.02], [9.978, 6.131, 2.407], [6.121, 4.648, 8.315], [7.696, 0.365, 8.311], [6.513, 8.665, 7.067], [7.206, 6.776, 1.264], [7.102, 4.153, 5.313], [3.836, 0.441, 2.409], [7.502, 9.976, 4.865], [7.22, 9.557, 0.234], [0.533, 3.803, 3.924], [5.988, 6.312, 4.028], [8.688, 5.669, 8.251], [4.989, 0.393, 9.796], [6.765, 7.053, 9.334], [1.517, 6.332, 3.96], [2.87, 1.114, 7.436], [5.943, 8.56, 2.707], [5.628, 0.835, 6.717], [6.471, 2.162, 10.496], [4.358, 3.41, 6.406], [8.484, 10.048, 2.652], [5.254, 5.049, 0.683], [0.842, 4.12, 8.924], [9.153, 8.314, 7.533]]}}, "structure_relaxed_by_dft": {"cubic_cell_side_angstrom": 10.56, "positions_angstrom": {"Al": [[4.722, 7.603, 3.843], [10.551, 4.05, 5.638], [9.128, 10.119, 0.984], [0.782, 2.058, 4.006], [6.46, 5.284, 9.929], [1.186, 1.083, 7.119], [2.138, 7.845, 4.7], [3.927, 2.271, 3.001], [10.196, 6.758, 4.012], [10.206, 5.406, 9.029], [5.958, 5.873, 2.238], [3.705, 4.488, 1.466], [8.234, 2.791, 10.465], [2.123, 0.765, 1.352], [8.611, 0.684, 4.233], [8.624, 5.612, 1.316], [7.061, 10.393, 6.631], [3.949, 9.5, 9.593], [7.741, 4.432, 7.276], [0.709, 6.128, 1.201], [6.422, 8.026, 0.277], [1.925, 4.73, 3.376], [4.682, 8.508, 6.542], [3.411, 8.02, 1.418], [0.521, 9.889, 4.958], [4.678, 2.132, 10.298]], "Ge": [[0.64, 2.656, 9.846], [7.089, 3.257, 3.747], [4.161, 1.654, 6.4], [3.688, 10.238, 3.986], [8.921, 1.879, 7.571], [6.917, 0.491, 9.908], [4.406, 4.259, 7.888], [0.341, 8.483, 7.696], [0.894, 9.059, 0.19], [7.427, 8.868, 3.469], [7.585, 5.865, 4.768], [1.954, 6.114, 7.288], [7.68, 7.333, 7.766]], "O": [[4.673, 8.224, 0.148], [1.956, 4.941, 1.524], [0.281, 8.344, 4.318], [3.545, 4.068, 3.269], [3.88, 8.87, 8.004], [4.24, 6.562, 2.275], [9.438, 5.542, 5.087], [1.528, 7.688, 6.49], [7.772, 4.486, 0.211], [3.791, 7.315, 5.41], [7.479, 4.808, 2.816], [0.35, 10.076, 6.696], [8.473, 2.266, 3.548], [9.939, 3.059, 0.391], [0.484, 10.459, 1.287], [8.557, 0.999, 0.12], [3.967, 3.252, 9.19], [3.968, 2.732, 1.21], [8.327, 7.431, 4.036], [3.209, 8.54, 3.149], [9.736, 8.62, 0.26], [1.939, 1.868, 2.751], [10.366, 0.583, 4.047], [8.474, 1.005, 6.113], [1.708, 7.548, 0.901], [3.717, 1.403, 4.692], [4.929, 9.388, 4.944], [1.389, 4.854, 6.307], [9.228, 3.487, 6.654], [8.073, 2.995, 8.636], [0.739, 6.71, 8.491], [2.726, 9.715, 0.417], [10.541, 1.581, 8.381], [0.834, 2.19, 5.791], [3.544, 5.806, 7.951], [2.258, 9.793, 4.962], [1.955, 1.693, 10.385], [7.147, 6.201, 6.489], [9.962, 5.854, 0.095], [5.709, 2.428, 3.262], [1.135, 9.325, 9.009], [9.962, 6.122, 2.406], [6.118, 4.634, 8.287], [7.697, 0.369, 8.293], [6.5, 8.657, 7.065], [7.202, 6.785, 1.285], [7.092, 4.131, 5.321], [3.839, 0.437, 2.396], [7.49, 9.956, 4.859], [7.219, 9.54, 0.226], [0.537, 3.796, 3.925], [5.972, 6.3, 4.026], [8.676, 5.672, 8.23], [4.981, 0.393, 9.779], [6.757, 7.031, 9.332], [1.513, 6.324, 3.952], [2.875, 1.105, 7.432], [5.915, 8.554, 2.709], [5.65, 0.876, 6.709], [6.459, 2.171, 10.489], [4.333, 3.421, 6.375], [8.472, 10.033, 2.645], [5.246, 5.05, 0.676], [0.846, 4.128, 8.93], [9.133, 8.324, 7.516]]}}, "run_times": ["melt and quench on the learned potential PET-MAD-S 1.6 (with VASP's single points, to correct its pressure), 6 runs (96 to 104 atoms): 3,376 to 6,080 s each on 4 vCPUs (Intel Xeon).", "r²SCAN+rVV10 relaxation in VASP, 6 runs (96 to 104 atoms): 503 to 1,239 s each on 16 vCPUs (AMD EPYC).", "r²SCAN response to a field in VASP, 4 runs (96 to 104 atoms): 902 to 1,931 s each on 16 vCPUs (AMD EPYC, Intel Xeon).", "r²SCAN+rVV10 force constants in VASP, 4 runs (96 to 104 atoms): 709 to 1,228 s each on 16 vCPUs (AMD EPYC, Intel Xeon).", "r²SCAN+rVV10 elastic constants in VASP, 6 runs (96 to 104 atoms): 1,190 to 2,202 s each on 16 vCPUs (AMD EPYC, Intel Xeon).", "HSE06 levels in VASP, 4 runs (96 to 104 atoms): 183 to 347 s each on 16 vCPUs (AMD EPYC).", "r²SCAN optical spectrum in VASP, 4 runs (96 to 104 atoms): 500 to 898 s each on 16 vCPUs (AMD EPYC, Intel Xeon)."]}